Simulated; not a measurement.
{"formula": "IrIn2Ga", "space_group": "I4_1/amd", "property": "band gap", "method": {"name": "HSE06, without phonons or spin–orbit coupling, but for the values that name the coupling", "program": "dft", "known_error": "In our tests on nine compounds of Pd, Pt or Ir without moments, none an oxide, fluoride or chloride, HSE06 missed the measured gap by 0.3 eV on average, either way."}, "notes": ["In our tests on eight semiconductors of Ru or Ir, HSE06's gaps were 0.3 eV wider than measured on average, and r²SCAN's were the nearer in six.", "HSE06's band edges were sought on its k-mesh, at points where the ground state's bands lie at or near their edges, and where its own levels pointed to a narrower gap. So a place that symmetry doesn't fix is usually taken from those bands, and is only rough.", "The change that spin–orbit coupling makes to the gap is from HSE06 made self-consistent with it.", "Coordinates of k are in the reciprocal axes of the conventional cell."], "structure": {"origin_choice": 2, "cell": {"a": 10.023, "c": 4.784}, "sites": [["Ir", "4a", 0, 0.75, 0.125], ["In", "8c", 0, 0, 0], ["Ga", "4b", 0, 0.25, 0.375]], "relaxed_in": "r²SCAN", "starting_structure": "a calculated one from the Alexandria database"}, "values": {"band_gap_eV": 0.65, "gap_type": "indirect", "valence_top_at": "near k = (1, 0, 0.28)", "conduction_bottom_at": "Γ", "least_direct_gap_eV": 0.74, "least_direct_gap_at": "Γ", "band_gap_with_spin_orbit_eV": 0.73, "least_direct_gap_with_spin_orbit_eV": 0.79}, "ground_state": {"method": "r²SCAN", "program": "dft", "energy_above_hull_meV_per_atom": 83, "band_gap_eV": 0.42, "band_gap_with_spin_orbit_eV": 0.48, "magnetic_order": "none"}, "run_times": {"this_property": ["HSE06 single point with band energies, 2 runs (8 atoms): 8 s (24 k-points, bands at 1 k-point) and 25 s (81 k-points, bands at 4 k-points) on 16 vCPUs (AMD EPYC).", "HSE06+SOC single point with band energies (8 atoms, 24 k-points, bands at 1 k-point): 74 s on 16 vCPUs (AMD EPYC).", "Together these used 29 vCPU-minutes."]}}